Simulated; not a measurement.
{"formula": "AgBiO2", "space_group": "P2_1/m", "property": "dielectric response", "method": {"name": "r²SCAN perturbation theory for the field, and r²SCAN+rVV10 finite displacements for the vibrations, at 0 K", "program": "dft", "known_error": "In our tests of r²SCAN on salts of Pb or Bi, without spin–orbit coupling, the static permittivity was typically 17% from the measured one and up to 68% (12 crystals), and no electronic permittivity under 10 was compared with a measurement."}, "notes": ["The indices and the reflectance, at normal incidence, hold well below the gap and above the vibrations, and the polarisability is by Clausius and Mossotti's relation. A single permittivity is a mean over directions, and the single index and the reflectance follow from the mean electronic permittivity. The principal indices are listed lowest first, and the birefringence is their spread.", "Tensors have x along a and y in the plane of a and b, and a Born tensor is that of the atom at its site's listed position, with a row for each direction of the field. An element's sites are numbered in the structure's order.", "The listed frequencies are harmonic, at Γ and transverse, with each degenerate set given once. Stability away from Γ wasn't calculated.", "The remaining notes are on the crystal's structure and ground state.", "r²SCAN+rVV10 puts Cu's and Ag's filled d levels too high, so such a compound's gap is typically 0.8 to 1.5 eV too narrow, and can close."], "caution": "Some of these results are doubtful; see the notes after them.", "values": {"static_permittivity": 21.5, "electronic_permittivity": 5.92, "ionic_permittivity": 15.5, "refractive_index": 2.43, "principal_refractive_indices": [2.31, 2.442, 2.541], "birefringence": 0.231, "reflectance_below_the_gap": 0.174, "electronic_polarisability_Å3_per_formula_unit": 10.3, "static_permittivity_tensor": [[11.9, 0, -8.2], [0, 32.0, 0], [-8.2, 0, 20.5]], "electronic_permittivity_tensor": [[5.47, 0, -0.26], [0, 6.46, 0], [-0.26, 0, 5.83]], "born_charges_e": [{"site": "Ag", "mean": 0.87, "tensor": [[1.8, 0, 0.54], [0, 0.31, 0], [0.42, 0, 0.51]]}, {"site": "Bi", "mean": 4.14, "tensor": [[2.96, 0, -1.23], [0, 5.21, 0], [-1.14, 0, 4.24]]}, {"site": "O1", "mean": -2.51, "tensor": [[-2.39, 0, 0.28], [0, -3.12, 0], [0.5, 0, -2.03]]}, {"site": "O2", "mean": -2.49, "tensor": [[-2.37, 0, 0.4], [0, -2.39, 0], [0.21, 0, -2.72]]}], "infrared_active_frequencies_cm-1": [62, 71, 187, 198, 201, 348, 424, 483, 578], "permittivity_that_each_adds": [3.12, 1.64, 4.32, 4.96, 0.16, 0.44, 0.49, 0.08, 0.34], "other_optical_frequencies_cm-1": [62, 80, 96, 119, 132, 148, 293, 299, 371, 383, 539, 580], "highest_polar_longitudinal_frequency_cm-1": 635}, "structure": {"cell": {"a": 6.559, "b": 3.518, "c": 6.711, "beta": 116.16}, "sites": [["Ag", "2e", 0.0282, 0.25, 0.1793], ["Bi", "2e", 0.4337, 0.25, 0.7368], ["O", "2e", 0.3775, 0.25, 0.3051], ["O", "2e", 0.6827, 0.25, 0.0783]], "relaxed_in": "r²SCAN+rVV10", "starting_structure": "a calculated one from the Materials Project"}, "ground_state": {"method": "r²SCAN+rVV10", "program": "dft", "energy_above_hull_meV_per_atom": 26, "magnetic_order": "none"}, "notes_on_the_results": {"notes": ["Light that passes straight through the layers has indices of 2.336 and 2.541, which differ by 0.205.", "For a field straight across the layers the static permittivity is 20.5. Of the 15.5 that the ions add to the mean permittivity, 4.96 comes from the vibration at 198 cm⁻¹ (kinetic energy 91% O), 4.32 from that at 187 cm⁻¹ (85% O) and 3.12 from that at 62 cm⁻¹ (64% Ag and 35% Bi). The polar vibrations' mean frequency, weighted by what each adds and taken over inverse squares, is 106 cm⁻¹.", "The lowest optical vibration's kinetic energy is 98% Bi, and the highest one's 95% O.", "With so narrow a gap the electronic permittivity can be far off.", "The structure's symmetry forbids piezoelectricity.", "The remaining notes are on the crystal's structure and ground state.", "Learned potentials relaxed some other structures of this formula and put them higher, and DFT didn't calculate them, so one may still be lower."]}, "run_times": {"this_property": ["r²SCAN+rVV10 finite-difference Γ-point phonons with their ground state (8 atoms, 112 k-points): 47 s on 16 vCPUs (AMD EPYC).", "r²SCAN DFPT permittivity and Born charges with their ground state (8 atoms, 112 k-points, further k-points of its own for the field's response): 18 s on 16 vCPUs (AMD EPYC).", "Together these used 17 vCPU-minutes."]}}